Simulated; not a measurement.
{"formula": "CrSnIrO6", "space_group": "P4_2nm", "property": "Bader charges", "method": {"name": "r²SCAN+U (U = 1 eV on Cr), with Bader's analysis of the density", "program": "our DFT code", "known_error": "In our tests on over 100 crystals, our DFT code's and VASP's mean charges of an element differed by 0.01 e in the median, and by about 0.3 e at most, in perchlorates, where our DFT code's match a calculation with all the electrons."}, "notes": ["A Bader charge is not an oxidation state: in a salt it's usually smaller, and in an alloy it also counts how the atoms share the space.", "Our own script averages the atoms' charges, and gives any maximum of the density on a bond between two like atoms of a non-metal or metalloid to those atoms.", "The values leave out spin–orbit coupling.", "The remaining notes are on the crystal's structure and ground state.", "The magnetic orders were compared without spin–orbit coupling, which is strong on Ir, and can change which is lowest.", "r²SCAN+U can choose the wrong magnetic order, or give one to a crystal that really has none."], "caution": "The crystal's structure or ground state is in some doubt; see the notes after the results.", "values": {"mean_charges_e": {"Cr": 1.97, "Sn": 2.6, "Ir": 2.07, "O": -1.11}, "mean_basin_volumes_Å3": {"Cr": 7.6, "Sn": 9.8, "Ir": 11.5, "O": 11.5}}, "structure": {"cell": {"a": 4.579, "c": 9.359}, "sites": [["Cr", "2a", 0, 0, 0], ["Sn", "2a", 0, 0, 0.3311], ["Ir", "2a", 0, 0, 0.6648], ["O", "4c", 0.1847, 0.1847, 0.8332], ["O", "4c", 0.1966, 0.1966, 0.5036], ["O", "4c", 0.1998, 0.1998, 0.1601]], "relaxed_in": "r²SCAN+U (U = 1 eV on Cr)", "starting_structure": "a calculated one from the Alexandria database"}, "ground_state": {"method": "r²SCAN+U", "program": "our DFT code", "energy_above_hull_meV_per_atom": 43, "magnetic_order": "ferrimagnetic"}, "notes_on_the_results": {"notes": ["The remaining notes are on the crystal's structure and ground state.", "The crystal has moments on Ir, which has no U, and in our tests on such compounds so narrow a gap in r²SCAN+U was typically a seventh of HSE06's."]}, "run_times": {"this_property": ["Our DFT code, r²SCAN+U single point with Bader charges (18 atoms, 512 k-points, spin-polarised): 44 s on 16 vCPUs (AMD EPYC)."]}}